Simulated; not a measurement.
{"formula": "Dy3InN", "space_group": "Pm-3m", "property": "electric field gradients and quadrupole couplings", "method": {"name": "r²SCAN", "program": "our DFT code", "known_error": "In our tests on 74 crystals, 83 quadrupole couplings of various elements lay typically 10% from the measured ones, and within 25% four times in five, though small ones can be far off."}, "notes": ["The gradients are for atoms at rest. Vzz is the tensor's principal value of largest size.", "Spin–orbit coupling is left out, which can move the gradients at and beside In. In our tests it moved some heavy elements' by next to nothing, and Bi's in Bi₂Se₃ by over half.", "In our tests on five metals of lanthanides with 4f in the core, each relaxed in both codes, our DFT code's and VASP's gradients at atoms other than the lanthanide and Pt differed by up to a quarter, and small ones and their asymmetries by more.", "The remaining notes are on the crystal's structure and ground state.", "Dy is calculated as trivalent, with its 4f electrons held in the core, so their moment and levels are left out. Its PAW file is pslibrary's, regenerated with an added f projector that was set by agreement with VASP."], "values": {"sites": {"Dy": {"Vzz_1e21_V_per_m2": null}, "In": {"Vzz_1e21_V_per_m2": 0.0}, "N": {"Vzz_1e21_V_per_m2": 0.0}}}, "structure": {"cell": {"a": 4.791}, "sites": [["Dy", "3c", 0, 0.5, 0.5], ["In", "1a", 0, 0, 0], ["N", "1b", 0.5, 0.5, 0.5]], "relaxed_in": "r²SCAN", "starting_structure": "a measured one from the Crystallography Open Database"}, "ground_state": {"method": "r²SCAN", "program": "our DFT code", "energy_above_hull_meV_per_atom": 0, "magnetic_order_without_4f_moments": "none"}, "notes_on_the_results": {"notes": ["In 10²¹ V/m², Vzz comes out as −33.8 (asymmetry 0.00) at Dy. That isn't given as a value, since the 4f electrons are frozen as a round shell, which leaves out their own gradient."]}, "run_times": {"this_property": ["Our DFT code, r²SCAN single point with electric field gradients, 2 runs (5 atoms): 9 s (13×13×13 k-mesh) and 12 s (3,456 k-points) on 4 vCPUs (AMD EPYC)."]}}